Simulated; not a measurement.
{"formula": "CaAl3(BO3)4", "space_group": "R32", "property": "magnetic ground state among collinear orders", "method": {"name": "r²SCAN", "program": "dft", "known_error": "On insulators without a U in our tests, it told rightly whether a magnet has a net moment or is an antiferromagnet in 124 of 135, missed measured ordered moments by 0.4 μB on average, and gave an order to 9 of 22 that really have none. Its competing phases and elements may have used one too. Put on one zero, their energies agreed within 0.13 meV per atom in nine of ten, but about one magnetic run in fifty ended in another state."}, "notes": ["The moments are spins alone, and a site's is that within a sphere whose radius is about 0.4 of its atom's shortest bond.", "A label such as O2 counts that element's sites, in the structure's order.", "By the formula's charges, its anions' p bands have holes, which r²SCAN tends to spread too far. A real crystal would probably trap those, on single anions or between two, and so have a wider gap."], "caution": "Some of these results are doubtful; see the notes after them.", "structure": {"cell": {"a": 9.276, "c": 7.329}, "sites": [["Ca", "3a", 0, 0, 0], ["Al", "9d", 0.5577, 0, 0], ["B", "3b", 0, 0, 0.5], ["B", "9e", 0.4409, 0, 0.5], ["O", "9e", 0.5902, 0, 0.5], ["O", "9e", 0.8518, 0, 0.5], ["O", "18f", 0.0355, 0.2218, 0.1925]], "relaxed_in": "r²SCAN", "starting_structure": "a calculated one from the Alexandria database"}, "values": {"magnetic_order": "ferromagnetic", "kind_of_order_is_decided_in_this_method": false, "net_moment_μB_per_formula_unit": 1.0, "magnetisation_T": 0.064, "site_moments_μB": {"O2": 0.08, "O3": 0.06}, "list_of_orders": [{"order": "parallel spins", "energy_meV_per_magnetic_atom": 0}, {"order": "no moments", "energy_meV_per_magnetic_atom": 8.9}]}, "ground_state": {"method": "r²SCAN", "program": "dft", "energy_above_hull_meV_per_atom": 44}, "notes_on_the_results": {"notes": ["By their coarse meshes of k-points, the list's energies can be several meV off.", "The magnetic order is undecided, since no order with opposed spins was tried. The values are for parallel spins.", "This is the lowest state found from two collinear starts. The list's distances and energies, per magnetic atom, are from rougher runs with fewer k-points, on the structure relaxed from parallel spins. With the two compared states relaxed and with the full k-points, the best other state lies 8.8 meV per magnetic atom higher. The atoms that count as magnetic here are 3/4 of the O."]}}